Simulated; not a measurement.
{"formula": "ZrVO4F", "space_group": "C2/m", "property": "band gap", "method": {"name": "HSE06, without phonons or spin–orbit coupling, but for the values that name the coupling", "program": "dft"}, "notes": ["HSE06's band edges were sought on its k-mesh, at points where the ground state's bands lie at or near their edges, and where its own levels pointed to a narrower gap. So a place that symmetry doesn't fix is usually taken from those bands, and is only rough.", "Coordinates of k are in the reciprocal axes of the conventional cell."], "structure": {"cell": {"a": 9.01, "b": 6.784, "c": 6.507, "beta": 108.56}, "sites": [["Zr", "4i", 0.2148, 0, 0.1036], ["V", "4i", 0.3476, 0, 0.71], ["O", "4i", 0.252, 0, 0.4448], ["O", "4i", 0.4578, 0, 0.2356], ["O", "8j", 0.2061, 0.3087, 0.1509], ["F", "4i", 0.0165, 0, 0.8296]], "relaxed_in": "r²SCAN", "starting_structure": "a calculated one from the Alexandria database"}, "values": {"band_gap_eV": 4.18, "gap_type": "indirect", "valence_top_at": "near k = (0, 0.2, 0)", "conduction_bottom_at": "zone-boundary point k = (0, 0, 0.5)", "least_direct_gap_eV": 4.36, "least_direct_gap_at": "near k = (0.06, 0, −0.31)", "band_gap_with_spin_orbit_eV": 4.18}, "ground_state": {"method": "r²SCAN", "program": "dft", "energy_above_hull_meV_per_atom": 0, "band_gap_eV": 3.06, "magnetic_order": "none"}, "notes_on_the_results": {"notes": ["Spin–orbit coupling doesn't change the gap in r²SCAN on this structure, and so is taken not to change HSE06's."], "on_the_method": {"known_error": "In our tests on 35 oxides of early transition metals to which it gave over 4 eV, HSE06's gap was always wider than the measured one, mostly an edge of absorption, by 1.0 eV on average."}}, "run_times": {"this_property": ["HSE06 single point with band energies (14 atoms, 30 k-points, bands at 6 k-points): 22 s on 16 vCPUs (AMD EPYC).", "r²SCAN+SOC single point with band energies (14 atoms, 48 k-points, with a search for the band edges over many further k-points): 14 s on 16 vCPUs (AMD EPYC).", "Together these used 9.6 vCPU-minutes.", "Of these, the runs added for a study of the band edges with spin–orbit coupling (methods run: r²SCAN+SOC) used 3.7 vCPU-minutes.", "A calculation may also rest on runs that weren't added for it."]}}